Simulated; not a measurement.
{"formula": "Sr2Rh2CuGe3", "space_group": "Amm2", "property": "optical response and colour of a metal", "method": {"name": "r²SCAN", "program": "dft", "known_error": "In our tests on 21 metals, its reflectance near 633 nm missed the measured one by 4 percentage points in the median, but by 19 to 28 in copper, TiN and AuAl₂, and in an earlier test by 38 in VN."}, "notes": ["The spectrum is that of independent particles, without local fields or spin–orbit coupling. The free electrons' damping isn't calculated, but taken as 0.1 eV. The transitions between bands are smeared by 0.1 eV, and their lifetimes, which would smooth peaks and dips, are left out.", "A reflectance is a flat surface's at normal incidence, and the colour is that of its mirror reflection in daylight. They and ε are means over polarisations. The film is free-standing and has that mean ε, and the sunlight is AM1.5G. The sphere is far smaller than the wavelength, and a value for a range is a mean over photon energy.", "The lowest plasmon is taken as the first energy at which ε₁ rises through zero with an ε₂ under 2, or under 5 if that zero is sharp. The strongest peak of energy loss can lie far higher. Over 8 eV ε₁ often grazes zero, so the plasmon can be many eV wide, and another zero could have counted. Its energy hasn't been tested against measurement."], "values": {"unscreened_plasma_energy_of_free_electrons_eV": 3.17, "least_unscreened_plasma_energy_over_polarisations_eV": 2.86, "polarisation_of_plasmon_and_onset": "along c", "lowest_plasmon_eV": 13.78, "interband_onset_eV": null, "reflectance_percent": {"450 nm": 40, "550 nm": 51, "633 nm": 53, "650 nm": 53}, "permittivity_at_633_nm": {"ε1": -0.54, "ε2": 15}, "interband_ε2": {"0.5 eV": 31, "0.75 eV": 25, "1 eV": 21, "1.25 eV": 23, "1.5 eV": 23, "2 eV": 15, "3 eV": 11, "5 eV": 6.7}, "plasmonic_quality_−ε1/ε2_at_633_nm": 0.04, "colour_CIELAB": {"L*": 76, "a*": -1, "b*": 10, "C*": 10}, "sunlight_absorbed_by_an_opaque_piece_percent": 49, "daylight_through_a_10_nm_film_percent": 34, "width_of_hyperbolic_range_eV": 0.0, "absorption_of_a_small_sphere_in_water_um2_per_um3": {"400 to 700 nm": 21, "700 to 1350 nm": 5.5}, "mean_interband_ε2_from_800_to_2500_nm": 24}, "structure": {"cell": {"a": 4.241, "b": 4.322, "c": 17.488}, "sites": [["Sr", "2a", 0, 0, 0], ["Sr", "2b", 0.5, 0, 0.206], ["Rh", "2a", 0, 0, 0.3513], ["Rh", "2b", 0.5, 0, 0.8528], ["Cu", "2a", 0, 0, 0.637], ["Ge", "2a", 0, 0, 0.7794], ["Ge", "2b", 0.5, 0, 0.4236], ["Ge", "2b", 0.5, 0, 0.5731]], "relaxed_in": "r²SCAN", "starting_structure": "a calculated one, made by putting other elements into a structure from the Materials Project or the Crystallography Open Database and relaxing it with the learned potential PET-OMat"}, "ground_state": {"method": "r²SCAN", "program": "dft", "energy_above_hull_meV_per_atom": 27, "magnetic_order": "none"}, "notes_on_the_results": {"notes": ["The free electrons' plasma energy is 3.17 eV (3.0 along a, 2.9 along b and 3.6 along c). The plasmon is given for light polarised along c, where the crystal conducts best. That polarisation's ε₁ first rises through zero at 0.96 eV, but with an ε₂ of 31 that is too damped to count as a plasmon. The lowest zero that is sharp, or has little loss, is the plasmon at 13.78 eV.", "For light polarised along c, the ε₂ of the transitions between bands is already over 1 at 0.3 eV, the lowest energy that is looked at, so no onset is given. A clear window, in which it stays under 1 just above the plasmon, is looked for only where the plasmon lies under 5 eV.", "At 633 nm, by axis, ε is 3.9 + 17i along a, 3.7 + 16i along b and −9.2 + 13i along c. Depending on the polarisation, it reflects 48% along a, 47% along b and 64% along c, a contrast of 18 points by the unrounded values.", "The absorption of a small sphere of it in water has no strong, clear peak between 0.5 and 5 eV, but rises to 57 μm² per μm³ by 5 eV. The sphere's plasmon needs ε₁ near −3.5 and a small ε₂.", "From 6.02 eV to 8 eV, the highest that is looked at, ε₁ is negative for one polarisation and positive for another, and that is the widest of several such stretches. But to count as hyperbolic it has to be larger in size than ε₂ in both, and no such range is 0.05 eV wide. Within that stretch it comes nearest at 6.64 eV, where ε is 0.56 + 4.3i along a, 0.80 + 4.5i along b and −0.94 + 4.4i along c."]}, "run_times": {"this_property": ["r²SCAN single point with independent-particle optics (8 atoms, 384 k-points, 192-point k-mesh for the optics, 126 bands, k·p interpolation between the k-points): 2.5 min on 4 vCPUs (AMD EPYC)."]}}